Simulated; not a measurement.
{"formula": "FeGe", "space_group": "C2/m", "property": "surface energy and work function", "of": {"face": "(0 1 0)", "termination": "FeGe, with FeGe at 2.01 Å beneath it as cut"}, "method": {"name": "r²SCAN on a slab", "program": "dft", "known_error": "In our r²SCAN tests on four faces of Fe and Ni, work functions were 0.25 to 1.0 eV too low, and Fe's mean surface energy matched measurement; other magnets' are untested."}, "notes": ["The slab was started in the crystal's magnetic order, and no other was tried at the face.", "The surface stress is rough: in our test on one face of a metal, it went from 0.8 to 1.9 N/m with the mesh and the thickness.", "The moments are sizes, for each element's outermost atoms, however deep those lie. Each is within a sphere whose radius is about 0.4 of its atom's shortest bond, so a change in that bond at the face changes the value by that alone.", "The cut breaks 28.4 Fe–Ge (2.47 to 2.76 Å), 3.6 Fe–Fe (2.49 Å) and 3.6 Ge–Ge (2.66 Å) bonds per nm², for the two new faces together.", "The slab is bare and stoichiometric. A learned potential (PET-OMat) chose its cut and starting positions, from which r²SCAN relaxed it. A reconstruction may have been missed, and no other thickness was tried.", "The remaining notes are on the crystal's structure and ground state.", "A real form can lie above another if it is made at high pressure or temperature. DFT can also misrank two forms, as r²SCAN puts rutile above anatase, and hcp Co above bcc.", "r²SCAN puts the magnetic metals Cr, Fe and Co too low in energy beside many of their compounds, so one that has been made can seem unstable, most of all where that element is among its competing phases.", "r²SCAN can give a metal moments that are too large, or that the real one lacks, and can choose the wrong order."], "caution": "The crystal's structure or ground state is in some doubt; see the notes after the results.", "values": {"surface_energy_J_per_m2": 1.29, "work_function_eV": 4.8, "tensile_surface_stress_averaged_over_directions_N_per_m": 2.3, "outer_atoms_move_out_from_slab_middle_A": {"Ge": {"least": 0.11, "greatest": 0.23}, "Fe": -0.07}, "moment_within_spheres_of_topmost_atoms_μB": {"Fe": 2.75}, "their_moment_within_spheres_in_the_crystal_μB": {"Fe": 2.44}}, "structure": {"cell": {"a": 11.754, "b": 4.028, "c": 4.947, "beta": 104.42}, "sites": [["Fe", "2a", 0, 0, 0], ["Fe", "2c", 0, 0, 0.5], ["Fe", "4i", 0.2031, 0, 0.3712], ["Ge", "4i", 0.1898, 0, 0.8573], ["Ge", "4i", 0.4339, 0, 0.7076]], "relaxed_in": "r²SCAN", "starting_structure": "a calculated one from the Materials Project", "slab": {"atoms": 48, "thickness_A": 12.1, "surface_cell": {"a": 4.95, "b": 11.56, "gamma": 79.9}}}, "ground_state": {"method": "r²SCAN", "program": "dft", "energy_above_hull_meV_per_atom": 79, "magnetic_order": "ferromagnetic"}, "notes_on_the_results": {"notes": ["The remaining notes are on the crystal's structure and ground state.", "Another structure of this formula, one from the Materials Project in space group P6/mmm, lies 20 meV per atom below the crystal."]}, "run_times": {"this_property": ["The learned potential PET-OMat, first guess at the structure, which DFT may not use (8 atoms): 7 s on 4 vCPUs (AMD EPYC).", "The learned potential PET-OMat, screening and relaxations of candidate slabs, 3 runs (at most 96 atoms): from 50 s (1 face) to 2.8 min (16 faces) on 16 vCPUs, summing to 5.7 min.", "r²SCAN relaxation in a fixed cell, 3 runs (spin-polarised, cell with vacuum): from 67 s (16 atoms, 72 k-points, 6 steps) to 3.7 min (48 atoms, 30 k-points, 5 steps) on 16 vCPUs (AMD EPYC), summing to 7.7 min.", "r²SCAN single point, 6 runs (spin-polarised): from 55 s (8 atoms, 1,848 k-points) to 7.1 min (48 atoms, 55 k-points, cell with vacuum) on 16 vCPUs, summing to 15 min.", "Together these used 7.5 vCPU-hours.", "These runs were for 3 cuts of its faces together."]}}